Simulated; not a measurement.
{"formula": "La3ZnGa3", "space_group": "C2/m", "property": "magnetic ground state among collinear orders", "method": {"name": "r²SCAN", "program": "dft", "known_error": "On metals with no moment on V to Ni or in an f shell in our tests, it told rightly whether a magnet has a net moment or is an antiferromagnet in 4 of 7, gave moments to 7 of 18 that have no magnetic order, and made weak magnets' moments several times too large. Its competing phases and elements may have used any of our builds. Put on one zero, their energies agreed within 0.13 meV per atom in nine of ten, but about one magnetic run in fifty ended in another state."}, "notes": ["The moments are spins alone, and a site's is that within a sphere whose radius is about 0.4 of its atom's shortest bond.", "A label such as La2 counts that element's sites, in the structure's order.", "The polarisation is averaged over about 0.1 eV."], "caution": "Some of these results are doubtful; see the notes after them.", "structure": {"cell": {"a": 11.109, "b": 4.621, "c": 14.954, "beta": 110.79}, "sites": [["La", "4i", 0.0564, 0, 0.3873], ["La", "4i", 0.0947, 0, 0.9168], ["La", "4i", 0.2561, 0, 0.2218], ["Zn", "4i", 0.243, 0, 0.6082], ["Ga", "4i", 0.3716, 0, 0.4582], ["Ga", "4i", 0.3919, 0, 0.9271], ["Ga", "4i", 0.4436, 0, 0.7662]], "relaxed_in": "r²SCAN", "starting_structure": "a calculated one from the Alexandria database"}, "values": {"magnetic_order": "ferromagnetic", "kind_of_order_is_decided_in_this_method": false, "net_moment_μB_per_formula_unit": 0.38, "magnetisation_T": 0.025, "site_moments_μB": {"La2": 0.07, "La3": 0.05}, "spin_polarisation_at_fermi_level_percent": 37, "list_of_orders": [{"order": "parallel spins", "energy_meV_per_magnetic_atom": 0}, {"order": "no moments", "energy_meV_per_magnetic_atom": 5.0}]}, "ground_state": {"method": "r²SCAN", "program": "dft", "energy_above_hull_meV_per_atom": 15}, "notes_on_the_results": {"notes": ["By their coarse meshes of k-points, the list's energies can be several meV off.", "The magnetic order is undecided, since a rougher run with opposed spins, which are slight within the atomic spheres, ended near or below parallel spins and wasn't followed up. The values are for the lowest of the other states. DFT often gives a metal weak moments that the real one lacks, so this one's may not be real.", "No state is clearly lower than this one, of those found from seven collinear starts. The list's distances and energies, per magnetic atom, are from rougher runs with fewer k-points, on the structure relaxed from parallel spins. With the full k-points, and relaxed only where that promised a gain, the best other state lies 4.5 meV per magnetic atom higher. One rougher run, whose opposed spins are slight within the atomic spheres, ended 1.6 meV per magnetic atom above parallel spins, and isn't counted among the other states. So parallel spins may lead by less or not at all. The atoms that count as magnetic here are 2/3 of the La."]}}